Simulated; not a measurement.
{"formula": "NdNi4Cd", "space_group": "F-43m", "property": "surface energy and work function", "of": {"face": "(1 1 1)", "terminations": ["half a plane of Cd, with Ni at 0.49 Å beneath it as cut", "half a plane of Cd, with 3 Ni at 1.52 Å beneath it as cut"]}, "method": {"name": "r²SCAN on a slab", "program": "our DFT code", "known_error": "In our r²SCAN tests on four faces of Fe and Ni, work functions were 0.25 to 1.0 eV too low, and Fe's mean surface energy matched measurement; other magnets' are untested."}, "notes": ["The slab was started in the crystal's magnetic order, and no other was tried at the face.", "The surface stress is rough: in our test on one face of a metal, it went from 0.8 to 1.9 N/m with the mesh and the thickness.", "The cut leaves half of one plane on each side, and a face that ends in a whole plane can have very different values.", "The cut breaks 27.8 Ni–Cd (2.92 Å), 13.9 Nd–Ni (2.93 Å), 13.9 Ni–Ni (2.46 Å) and 9.3 Nd–Cd (3.06 Å) bonds per nm², for the two new faces together.", "The slab's two sides differ, so its energy and stress are their means, and any pair of numbers is in the order of the terminations.", "The slab is bare and stoichiometric. A learned potential (PET-OMat) chose its cut and starting positions, from which r²SCAN relaxed it, with its middle held. A reconstruction may have been missed, and no other thickness was tried.", "The remaining notes are on the crystal's structure and ground state.", "Nd is calculated as trivalent, with its 4f electrons held in the core, so their moment and levels are left out. Its PAW file is pslibrary's, regenerated with an added f projector that was set by agreement with VASP."], "caution": "The crystal's structure or ground state is in some doubt; see the notes after the results.", "values": {"mean_surface_energy_J_per_m2": 1.67, "work_function_eV": [3.86, 4.16], "mean_tensile_surface_stress_averaged_over_directions_N_per_m": 1.5, "outer_atoms_move_out_from_slab_middle_A": [{"Cd": -0.08}, {"Cd": -0.12}]}, "structure": {"cell": {"a": 7.064}, "sites": [["Nd", "4a", 0, 0, 0], ["Ni", "16e", 0.6233, 0.6233, 0.6233], ["Cd", "4c", 0.25, 0.25, 0.25]], "relaxed_in": "r²SCAN", "starting_structure": "a calculated one from the Materials Project", "slab": {"atoms": 36, "thickness_A": 12.2, "surface_cell": {"a": 4.99, "b": 8.65, "gamma": 90.0}}}, "ground_state": {"method": "r²SCAN", "program": "our DFT code", "energy_above_hull_meV_per_atom": 2, "magnetic_order_without_4f_moments": "ferromagnetic"}, "notes_on_the_results": {"notes": ["Another cut of this face gives 1.75 J/m², as the mean of its two sides.", "The remaining notes are on the crystal's structure and ground state.", "DFT often gives a metal weak moments, outside its 4f shells, that the real one lacks, so this one's may not be real. In the real crystal, ordered 4f spins can induce such weak moments, and set their order."]}, "run_times": {"this_property": ["The learned potential PET-OMat, first guess at the structure, which DFT may not use (6 atoms): 7 s on 4 vCPUs (Intel Xeon).", "The learned potential PET-OMat, screening and relaxations of candidate slabs, 3 runs (at most 96 atoms): from 32 s (1 face) to 1.9 min (7 faces) on 16 vCPUs, summing to 3.1 min.", "Our DFT code, r²SCAN relaxation in a fixed cell, 7 runs (spin-polarised, cell with vacuum, 4 steps): from 45 s (18 atoms, 64 k-points) to 10 min (60 atoms, 20 k-points) on 16 vCPUs, summing to 25 min.", "Our DFT code, r²SCAN single point, 11 runs (spin-polarised): from 28 s (18 atoms, 121 k-points, cell with vacuum) to 13 min (60 atoms, 42 k-points, cell with vacuum) on 16 vCPUs, summing to 55 min.", "Our DFT code, r²SCAN single point, 2 runs (6 atoms, spin-polarised): 3.5 min (2,299 k-points) and 4.0 min (1,936 k-points) on 4 vCPUs (Intel Xeon).", "Together these used 23 vCPU-hours.", "These runs were for 7 cuts of its faces together."]}}